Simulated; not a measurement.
{"property": "migration barrier of a dopant or an impurity", "host": "AlN", "host_structure": "wurtzite", "guest": "Au", "defect": "interstitial Au", "charge": 1, "unpaired_electrons": 0, "choice_of_charge": "A rough first look in r²SCAN tried the charges +3, +1 and −1. This one was taken as the lowest of those over part of the gap. It needn't be the stable one at a given Fermi level.", "definition": "The highest point of the lowest path that was found on which the guest can travel without end in at least one direction, counted from the defect's lowest form (a form is a relaxed local minimum), at a fixed charge and spin. As for diffusion in equilibrium, the path needn't pass through that form, though a guest that starts there has to get out of it first. The guest may take a host atom's site while that atom stays beside it (within 3.3 Å for the lowest form, unless the path has a lower one, and about 4.7 Å on the way, or 0.3 Å more in the larger cell). It leaves out the energy to form the defect, and any trapping at others.", "method": "Plane-wave PAW DFT in our DFT code, on the host's r²SCAN lattice, with the supercell fixed and all atoms free. Forms were relaxed from many starts and joined by climbing-image elastic bands, in r²SCAN at 420 eV, in 96 sites with one mean-value k-point. The search then went on from its low forms and hops in 300 sites with the Γ point. In all it took 69 relaxations and 46 bands in r²SCAN. r²SCAN's barrier is from single points on the deciding structures, at 520 eV with one mean-value k-point. HSE06's adds to each of those the change from r²SCAN to HSE06 in the 96-site cell, where both relaxed the forms and the bands. HSE06 had no search of its own. The barrier has no spin polarisation. Single points at 420 eV, with the searches' k-points, then tested the lowest form and the highest saddle against r²SCAN's triplet and, if that lay under 2.5 eV above, against a start with opposite spins. Warnings about magnetism can come from those. A charged cell has a uniform background, and no correction, which would nearly cancel in a barrier. There is no zero-point, thermal, spin–orbit or added dispersion term.", "known_errors": "Against measured barriers of interstitials, r²SCAN missed 13 in covalent semiconductors, mostly silicon, by 0.11 eV on average (at worst 0.75 too low); 5 of H, Li and He in TiO₂, SnO₂ and In₂O₃ by 0.42 eV on average (at worst 1.15 too low); and 10 loosely measured ones, most in nitrides, by 0.43 eV on average (at worst 1.15 too low). HSE06 did about as well. None was of a halogen or in HfO₂, ZrO₂ or Al₂O₃, and a measured barrier can include trapping or be along a harder direction. The search can miss a lower form or path. A second one, with other random starts and twice the effort, moved 3 of 97 barriers by over 0.1 eV. VASP, on the same structures, came within 0.02 eV of 18 r²SCAN barriers of closed-shell defects in hosts with a gap, on average, and 0.11 at worst.", "migration_barrier_eV": {"r2SCAN": 1.15, "HSE06": 1.12}, "r2SCAN_barrier_is_for_travel": "within the (0 0 1) plane", "directions": {"about": "These are r²SCAN's as relaxed, and those by extent count from form A. Directions and planes are in the conventional cell, and stand for their equivalents, which together may span more dimensions than one path does. All but the lowest had a lighter search, and so are upper bounds.", "r2SCAN_barriers_by_extent_of_travel_eV": {"within the (0 0 1) plane": 1.15, "in all three dimensions": 1.41}}, "path": {"about": "Structures and energies here are r²SCAN's as relaxed, before the final single points, and energies count from form A. A letter stands for all of a form's copies by symmetry, and a hop may be taken either way. Up to five of the lowest forms are listed, with those on the path. Other atoms than those named may lie well off their sites.", "forms": {"A": {"r2SCAN_energy_eV": 0.0, "is": "Au between the sites, with a displaced Al atom 2.2 Å from it. Nearest to the guest are 2 N at 1.95 to 2.08 Å and 2 Al at 2.22 to 2.36 Å."}, "B": {"r2SCAN_energy_eV": 0.78, "is": "Au between the sites. Nearest to the guest are 2 N at 1.95 to 2.04 Å and 1 Al at 2.26 Å."}, "C": {"r2SCAN_energy_eV": 1.1, "is": "Au 0.9 Å from a site of Al, with a displaced Al atom 2.3 Å from it. Nearest to the guest are 2 N at 1.95 to 2.08 Å and 1 Al at 2.28 Å."}}, "hops": [{"hop": 1, "between": ["A", "A"], "largest_moves": "Au by 1.9 Å, Al by 1.2 Å and Al by 1.2 Å", "r2SCAN_energies_along_it_eV": [0.0, 0.34, 1.01, 1.15, 1.01, 0.34, 0.0], "is_the_highest": true}, {"hop": 2, "between": ["A", "A"], "largest_moves": "Au by 0.9 Å", "r2SCAN_energies_along_it_eV": [0.0, 0.04, 0.12, 0.04, 0.0]}], "a_sequence_of_hops_that_repeats": [1, 2], "at_the_highest_saddle": "Nearest to the guest are 3 N at 2.12 to 2.20 Å and 3 Al at 2.34 to 2.37 Å."}, "r2SCAN_as_relaxed_by_sites_in_the_supercell_eV": {"96": 0.89, "300": 1.15, "96, for the larger cell's form and saddle": 0.89}, "structures": {"about": "The cells are the host's r²SCAN ones. The atoms are those within 4.5 Å of the guest, in Å from it, as r²SCAN relaxed them. The saddle needn't lie beside the lowest form.", "space_group": "P6_3mc (186)", "conventional_cell_ang": [[3.107, 0.0, 0.0], [-1.553, 2.69, 0.0], [0.0, 0.0, 4.978]], "supercell_ang": [[0.0, 0.0, 14.935], [15.533, 0.0, 0.0], [-7.767, 13.452, 0.0]], "lowest_form": ["Au 0.00 0.00 0.00", "N 0.65 -0.19 1.83", "N -0.99 0.75 -1.67", "Al 0.83 -0.25 -2.04", "Al -1.09 0.85 1.91", "Al -2.53 -0.18 -0.89", "N -2.52 -0.14 1.07", "N 0.66 -2.07 -1.70", "Al 0.64 -2.05 1.79", "Al -0.94 2.54 -0.88", "N -0.97 2.54 1.06", "Al 2.25 0.76 1.76", "N 2.31 0.77 -1.70", "Al -0.90 -2.85 -0.90", "N -0.91 -2.84 1.02", "Al 2.18 2.49 -0.91", "N 2.17 2.49 1.01", "N -2.47 -1.96 -1.48", "Al -2.48 -1.96 1.63", "N 2.16 -2.85 1.01", "Al 2.19 -2.87 -0.91", "N 0.63 3.40 -1.48", "Al -1.02 0.77 -3.56", "Al 0.62 3.41 1.63", "N 3.71 -0.16 1.00", "Al 3.75 -0.17 -0.91", "N -1.02 0.78 3.73", "N 0.67 -0.19 -3.92", "Al 0.63 -0.18 4.02", "Al 0.64 -2.18 -3.59", "N 0.62 -2.07 3.66", "N 2.26 0.77 3.65", "N -4.05 0.73 -1.48", "Al 2.38 0.83 -3.60", "Al -4.09 0.74 1.63", "N -2.48 3.42 -1.47", "N 3.73 -1.96 -1.50", "Al 3.72 -1.96 1.61"], "highest_saddle": ["Au 0.00 0.00 0.00", "N 0.98 -0.56 -1.79", "N -0.67 -1.38 1.58", "N 0.86 1.27 1.58", "Al 0.99 -0.57 2.04", "Al -0.76 -1.45 -1.71", "Al 0.88 1.38 -1.71", "Al -2.27 1.31 -0.87", "N -2.26 1.30 1.06", "N -2.34 -0.47 -1.59", "N -0.77 2.26 -1.59", "Al -2.27 -0.48 1.77", "Al -0.72 2.21 1.77", "Al 2.43 -1.40 -0.84", "N 2.42 -1.40 1.10", "N -0.71 -3.26 -1.55", "N 2.47 2.24 -1.55", "Al -0.70 -3.20 1.72", "Al 2.42 2.20 1.72", "Al 0.92 -0.53 -3.65", "N 0.91 -0.53 3.86", "Al -3.81 -1.39 -0.85", "Al -0.71 3.99 -0.85", "N -3.78 -1.37 1.06", "N -0.70 3.96 1.06", "N -0.76 -1.42 -3.85", "N 0.85 1.37 -3.85", "N 2.40 -3.18 -1.44", "N 3.96 -0.49 -1.44", "Al -2.39 -0.43 -3.48", "Al -0.82 2.29 -3.48", "Al 0.85 -4.08 -0.84", "Al 3.96 1.30 -0.84", "N 0.85 -4.07 1.06", "N 3.95 1.30 1.06", "Al 2.41 -3.20 1.67", "Al 3.97 -0.49 1.67", "N -2.30 -0.46 3.67", "N -0.75 2.23 3.67", "Al -0.73 -1.41 4.15", "Al 0.86 1.33 4.15"]}, "warnings_in_any_run_including_those_set_aside": {"cutoff_below_recommended": "The cutoff of 420 eV is below the recommended 500 eV.", "lost_moment": "An atom or the cell lost its initial magnetic moment.", "neb_end_point": "The last end point is at least 0.007 eV higher than another geometry on the same side of the energy maximum, so the barrier from this end point is underestimated."}, "run_times": ["a first look at one charge, with several r²SCAN relaxations side by side, in our DFT code (97 atoms): 217 s on 16 vCPUs (AMD EPYC).", "a stretch of the search, which is many r²SCAN relaxations and elastic bands, in our DFT code, 2 runs (97 to 301 atoms): 1,716 to 2,548 s each on 16 vCPUs (AMD EPYC).", "r²SCAN single point, in our DFT code, 2 runs (97 atoms): 15 to 16 s each on 16 vCPUs (AMD EPYC).", "r²SCAN single point, at the higher cutoff and on the finer mesh, in our DFT code, 2 runs (301 atoms): 54 to 66 s each on 16 vCPUs (AMD EPYC).", "relaxations in r²SCAN and then in HSE06, in our DFT code (97 atoms): 62 s on 16 vCPUs (AMD EPYC).", "elastic bands in r²SCAN and then in HSE06, with their ends' relaxations, in our DFT code (97 atoms): 293 s on 16 vCPUs (AMD EPYC).", "HSE06 single point, in our DFT code (97 atoms): 40 s on 16 vCPUs (AMD EPYC).", "r²SCAN single points that test a closed shell against spin-polarised states, in our DFT code, 3 runs (97 to 301 atoms): 36 to 140 s each on 16 vCPUs (AMD EPYC)."]}